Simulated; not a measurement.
{"formula": "Ba3Mn2WO9", "space_group": "P-3m1", "property": "magnetic ground state among collinear orders", "method": {"name": "r²SCAN", "program": "dft", "known_error": "On oxides and halides that come out as metals without a U in our tests, it told rightly whether a magnet has a net moment or is an antiferromagnet in 25 of 44, and gave moments to 32 of 38 that have no magnetic order. Its competing phases and elements may have used any of our builds. Put on one zero, their energies agreed within 0.13 meV per atom in nine of ten, but about one magnetic run in fifty ended in another state."}, "notes": ["The moments are spins alone, and a site's is that within a sphere whose radius is about 0.4 of its atom's shortest bond.", "The values with spin–orbit coupling rest on a further run, with no atom moved and the spins started along c. All the others leave it out.", "The polarisation is averaged over about 0.1 eV.", "Without a U, r²SCAN can turn an insulating oxide or halide with moments into a metal.", "r²SCAN can give a metal moments that are too large, or that the real one lacks, and can choose the wrong order."], "caution": "Some of these results are doubtful; see the notes after them.", "structure": {"cell": {"a": 5.689, "c": 7}, "sites": [["Ba", "1a", 0, 0, 0], ["Ba", "2d", "1/3", "2/3", 0.325], ["Mn", "2d", "1/3", "2/3", 0.8467], ["W", "1b", 0, 0, 0.5], ["O", "3e", 0.5, 0, 0], ["O", "6i", 0.1602, 0.8398, 0.6587]], "relaxed_in": "r²SCAN", "starting_structure": "a calculated one from the Alexandria database"}, "values": {"magnetic_order": "ferromagnetic", "kind_of_order_is_decided_in_this_method": true, "net_moment_μB_per_formula_unit": 8.0, "magnetisation_T": 0.48, "site_moments_μB": {"Mn": 3.41}, "spin_polarisation_at_fermi_level_percent": 100, "whole_band_gap_of_the_insulating_spin_eV": 2.66, "with_spin_orbit": {"sizes_of_spin_moments_μB": {"Mn": 3.41}, "net_spin_moment_μB_per_formula_unit": 8.0}, "without_it_on_the_same_k_points": {"sizes_of_spin_moments_μB": {"Mn": 3.41}, "net_spin_moment_μB_per_formula_unit": 8.0}, "list_of_orders": [{"order": "parallel spins", "energy_meV_per_magnetic_atom": 0}, {"order": "spins opposed in none of the Mn–Mn pairs at 3.92 Å and all at 5.86 Å", "energy_meV_per_magnetic_atom": 5.8}, {"order": "spins opposed in 1/6 of the Mn–Mn pairs at 3.92 Å and 1/3 at 5.86 Å", "energy_meV_per_magnetic_atom": 57}, {"order": "spins opposed in 1/3 of the Mn–Mn pairs at 3.92 Å and 2/3 at 5.86 Å", "energy_meV_per_magnetic_atom": 78}, {"order": "spins opposed in all of the Mn–Mn pairs at 3.92 Å and none at 5.86 Å", "energy_meV_per_magnetic_atom": 474}]}, "ground_state": {"method": "r²SCAN", "program": "dft", "energy_above_hull_meV_per_atom": 7}, "notes_on_the_results": {"notes": ["By their coarse meshes of k-points, the list's energies can be several meV off.", "The pairs that O bridges at over 140° are Mn–O–Mn at 3.92 Å (180°).", "This is the lowest state found from nine collinear starts. The list's distances and energies, per Mn, are from rougher runs with fewer k-points, on the structure relaxed from parallel spins. With the full k-points, and relaxed only where that promised a gain, the best other state lies 5.3 meV per Mn higher. The list leaves out further states, from +85 up.", "The Mn ions lie on a symmetry axis and, by a rough count from the net moment, may have their d level partly filled, and no run started from a Jahn–Teller distortion that alternates from ion to ion. So r²SCAN could have missed a gap that needs such a distortion, or an order of the orbitals or charges.", "It is a half-metal, with its gap in the minority spin."]}}